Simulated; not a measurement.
{"formula": "SrEu(CN2)Cl2", "space_group": "Cm", "property": "refractive index and optical absorption", "method": {"name": "r²SCAN by independent particles, moved to HSE06's gap, without excitons, local fields, phonons or spin–orbit coupling", "program": "dft", "known_error": "We have no test on magnets, and in our tests on 54 other crystals with direct gaps over 1.2 eV, it missed the refractive index measured below the gap by 3% on average."}, "notes": ["The onsets share the error of HSE06's gap. In our tests on three rock-salt chalcogenides of divalent europium, HSE06's gap was 1 to 1.5 eV narrower than the measured one, and we have no test on its other compounds.", "The remaining notes are on the crystal's structure and ground state.", "r²SCAN can make the volume of a compound of divalent Eu 5% too small.", "r²SCAN puts europium's filled 4f states too high, so the real gap may be much wider than r²SCAN's.", "r²SCAN can choose the wrong magnetic order, or give one to a crystal that really has none."], "caution": "Some of these results are doubtful; see the notes after them.", "values": {"refractive_index_at_long_wavelengths": 1.79, "electronic_permittivity": 3.2, "refractive_index_at_589_nm": 1.83, "refractive_index_at_589_nm_by_polarisation": {"at 25° from c": 1.74, "along b": 1.76, "at 17° from a": 1.98}, "birefringence_at_long_wavelengths": 0.218, "birefringence_at_589_nm": 0.236, "abbe_number": 22, "onset_of_direct_absorption_at_1_per_μm_eV": 3.41, "onset_above_band_gap_eV": 0.18, "onset_of_direct_absorption_at_10_per_μm_eV": 3.51, "direct_absorption_at_589_nm_per_μm": 0, "efficiency_of_an_ideal_solar_cell_0.5_μm_thick_by_direct_absorption_percent": 1.6}, "structure": {"cell": {"a": 9.637, "b": 4.23, "c": 7.238, "beta": 98.13}, "sites": [["Sr", "2a", 0, 0, 0], ["Eu", "2a", 0.3635, 0, 0.5414], ["C", "2a", 0.6816, 0, 0.768], ["N", "2a", 0.5662, 0, 0.8216], ["N", "2a", 0.7971, 0, 0.7143], ["Cl", "2a", 0.0532, 0, 0.422], ["Cl", "2a", 0.3118, 0, 0.1233]], "relaxed_in": "r²SCAN", "starting_structure": "a calculated one from the Open Quantum Materials Database"}, "ground_state": {"method": "r²SCAN", "program": "dft", "energy_above_hull_meV_per_atom": 1, "magnetic_order": "ferromagnetic", "kind_of_order_is_decided_in_this_method": false}, "notes_on_the_results": {"notes": ["Every transition is moved up by 1.94 eV, which makes the least direct gap 3.31 eV, as in HSE06. The band gap in HSE06 is 3.23 eV, and without phonons nothing is absorbed between the two.", "The transition across r²SCAN's least direct gap, at Γ, is weak: its Kane energy 2|p|²/m is 0.02 eV, as a mean over polarisations. That is summed over the 2 transitions within about 0.03 eV of the lowest. No transition at that point up to 3.0 eV higher has a mean Kane energy of 1 eV.", "The polarisations' onsets lie close together: their spread, from where one reaches 1 per μm to where all do, is 0.03 eV.", "Up to 10 eV, the mean ε₂, smoothed by 0.1 eV, has peaks of 1.5 at 3.6 eV, 0.73 at 4.3 eV and 2.5 at 8.0 eV.", "The shift exceeds the gap that it corrects, so the strength of the absorption near the edge is uncertain. Where that absorption is strong, the index is uncertain too, even at long wavelengths. In a magnet one shift for all transitions is crude, and those within an ion's own shell, which colour many such crystals, are missing. Local fields, which are strong in a molecule or a molecular ion, would lower the index most along its bonds, and can halve the birefringence. r²SCAN misplaces the f levels of Eu, so the transitions from or to them are unreliable.", "The remaining notes are on the crystal's structure and ground state.", "The magnetic order is undecided, since the lowest states are too close to rank with confidence.", "The gap depends on the order: in r²SCAN and on the same k-points, another state, with opposed spins and no net moment, has a gap that is 0.08 eV wider."]}, "run_times": {"this_property": ["HSE06 single point with band energies (7 atoms, 50 k-points, bands at 7 k-points, spin-polarised): 29 s on 16 vCPUs (Intel Xeon).", "r²SCAN single point with independent-particle optics (7 atoms, 288 k-points, 77 bands, k·p interpolation between the k-points, spin-polarised): 3.3 min on 4 vCPUs (Intel Xeon).", "r²SCAN single point with independent-particle optics (7 atoms, 288 k-points, 1 k-point for the optics, 28 empty bands, spin-polarised): 3.2 min on 4 vCPUs (Intel Xeon).", "Together these used 34 vCPU-minutes."]}}